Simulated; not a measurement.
{"formula": "SnH5C2PO3", "space_group": "Cc", "property": "large polarons", "method": {"name": "r²SCAN+rVV10, by Fröhlich's model and Feynman's solution of it, from the band masses, the Born charges and the vibrations at Γ, with the response to a field in r²SCAN", "program": "dft", "known_error": "In our tests on six simple semiconductors and halides, the electrons' coupling lay within 20% of the value that follows from measurements in five (listed by Devreese, arXiv:cond-mat/0004497) and was half of it in CuCl (whose measured phonon we took from memory), and holes, edges of d or f bands and compounds of Pb, Bi or Po weren't tested."}, "notes": ["Spin–orbit coupling is left out. Where an edge is made of the levels of Sn, other than s levels, it can change that carrier's mass severalfold, and the other values change with the mass.", "Masses are in electron masses, at the polar phonons' energy from each band edge, and α is the Fröhlich coupling. The model leaves out short-range forces, which can trap a carrier whatever its α.", "Here k is in the reciprocal vectors of the cell that is given.", "The remaining notes are on the crystal's structure and ground state.", "The gap in r²SCAN+rVV10 is typically 20 to 30% too narrow, by our tests."], "structure": {"cell": {"a": 4.597, "b": 18.291, "c": 6.396, "beta": 99.19}, "sites": [["Sn", "4a", 0, 0.0707, 0], ["H", "4a", 0.0702, 0.2632, 0.188], ["H", "4a", 0.1562, 0.3739, 0.8399], ["H", "4a", 0.2418, 0.2433, 0.9662], ["H", "4a", 0.3222, 0.1696, 0.366], ["H", "4a", 0.411, 0.3044, 0.1615], ["C", "4a", 0.0313, 0.3497, 0.9548], ["C", "4a", 0.1988, 0.2866, 0.0749], ["P", "4a", 0.4401, 0.0774, 0.621], ["O", "4a", 0.2245, 0.4647, 0.2136], ["O", "4a", 0.231, 0.0273, 0.4747], ["O", "4a", 0.3017, 0.1122, 0.7995]], "relaxed_in": "r²SCAN+rVV10", "starting_structure": "a measured one from the Crystallography Open Database"}, "values": {"electron_frohlich_coupling": 4.28, "electron_polaron_binding_meV": 180, "electron_polaron_mass_m_e": null, "hole_frohlich_coupling": null, "hole_polaron_binding_meV": null, "hole_polaron_mass_m_e": null, "mean_longitudinal_polar_phonon_meV": 40}, "ground_state": {"method": "r²SCAN+rVV10", "program": "dft", "energy_above_hull_meV_per_atom": 17, "magnetic_order": "none"}, "notes_on_the_results": {"notes": ["ε∞ is 2.96 and ε₀ is 5.76, and 1/ε∞ − 1/ε₀, as a mean over directions, is 0.160. The longitudinal polar modes that screen most lie between 12 and 136 meV. One mean stands for them only roughly.", "Electrons, at the zone-boundary point k = (0.5, 0.5, 0): the conductivity mass is 1.3, and α uses ⟨√m⟩² = 1.9. Summed over the polar modes, α is 4.28, and with a mean phonon of 40 meV the length √(ħ/2mω) is 7.1 Å. The polaron is bound by 180 meV, and its mass is 9.5. With the band's anisotropy, the coupling is taken to add to the polaron's mass as α = 6.10 would in a round band. By direction and band, the masses run from about 0.79 to 36 or more, so one mass stands for them only roughly. The polaron's mass counts as no value, since at so strong a coupling it rises steeply with any error in α, and the carrier may trap itself.", "Holes, at a point near k = (0.01, 0, 0.32): the conductivity mass is 2.9, and α uses ⟨√m⟩² = 3.7. Summed over the polar modes, α is 6.05, and with a mean phonon of 41 meV the length √(ħ/2mω) is 5.0 Å. The polaron is bound by 276 meV, and its mass is 85. With the band's anisotropy, the coupling is taken to add to the polaron's mass as α = 7.89 would in a round band. By direction and band, the masses run from about 1.4 to 12 or more, so one mass stands for them only roughly. The polaron's binding and mass are unsure, since so strongly coupled a carrier may well trap itself and hop, which a large polaron's model doesn't describe. None of these numbers for the holes counts as a value, since in r²SCAN+rVV10 another valley at a point near k = (0.3, 0, −0.05), or a flat stretch of the band, lies within 0.05 eV of their edge, and the model leaves that out."]}, "run_times": {"this_property": ["r²SCAN+rVV10 finite-difference Γ-point phonons with their ground state (24 atoms, 40 k-points): 3.5 min on 16 vCPUs (AMD EPYC).", "r²SCAN DFPT permittivity and Born charges with their ground state (24 atoms, 40 k-points, further k-points of its own for the field's response): 10 s on 16 vCPUs (AMD EPYC).", "r²SCAN+rVV10 single point with band energies, 4 runs (24 atoms, 40 k-points): from 7 s (bands at 15 k-points) to 22 s (bands at 196 k-points) on 16 vCPUs (AMD EPYC), summing to 56 s.", "Together these used 73 vCPU-minutes."]}}